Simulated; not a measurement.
{"formula": "NH4AgMoS4", "space_group": "I-4", "property": "second-order optical susceptibility", "method": {"name": "r²SCAN perturbation theory to third order, for the electrons at low frequency with the ions held, on the structure from r²SCAN+rVV10", "program": "The DFT code, with our own scripts for the figures over directions", "known_error": "In our tests on CdTe, ZnGeP₂, GaAs and ZnO, whose gaps in r²SCAN are under 1.5 eV, the largest entries were 1.2, 1.2, 1.35 and 3.2 times those measured with infrared light (ZnO's by Zu et al., arXiv:2304.14532), and a smaller entry was far rougher."}, "notes": ["The response has local fields but no excitons, and keeps r²SCAN's own gap, which is about 1.4 eV on its k-mesh, though a mesh can miss the band edges.", "d is half of χ⁽²⁾, in Voigt's notation with x, y and z along a, b and c. Symmetry, and Kleinman's at low frequency, gives the entries that aren't listed, and all change sign in the inverted crystal.", "A powder's d is Kurtz and Perry's root mean square over orientations, which ignores phase matching. The largest d is a size, without its sign.", "The groups that contain hydrogen are held in one orientation here. In a real crystal such groups often turn or are disordered, which can average their share of the effect away.", "The remaining notes are on the crystal's structure and ground state.", "r²SCAN+rVV10 puts Cu's and Ag's filled d levels too high, so such a compound's gap is typically 0.6 to 1.1 eV too narrow, and can close."], "caution": "Some of these results are doubtful; see the notes after them.", "values": {"powder_d_pm_per_V": 29.0, "largest_d_with_pump_and_harmonic_polarised_alike_pm_per_V": 39.6, "light_polarised_for_that_d": "at θ = 55° from z and φ = 39° from x", "d_pm_per_V": {"d14": -33.5, "d31": -7.47}, "refractive_indices_for_light_polarised": {"across c": 2.274, "along c": 2.542}, "miller_ratio_pm_per_V": 0.298}, "structure": {"cell": {"a": 7.889, "c": 5.778}, "sites": [["Ag", "2a", 0, 0, 0], ["Mo", "2b", 0, 0, 0.5], ["N", "2c", 0, 0.5, 0.25], ["H", "8g", 0.0444, 0.4022, 0.3506], ["S", "8g", 0.121, 0.7976, 0.7069]], "relaxed_in": "r²SCAN+rVV10", "starting_structure": "a calculated one from the Materials Project"}, "ground_state": {"method": "r²SCAN+rVV10", "program": "dft", "energy_above_hull_meV_per_atom": 56, "magnetic_order": "none"}, "notes_on_the_results": {"notes": ["Miller's ratio is the powder's d over the cube of the mean linear susceptibility. The run bounds its own numerical error at 0.01 pm/V in an entry of d.", "A vibration at Γ is imaginary, at 165i cm⁻¹, so in r²SCAN+rVV10 the crystal would distort, unless zero-point motion or heat holds it. The values are for the structure as it stands."]}, "run_times": {"this_property": ["r²SCAN DFPT Raman tensors and χ⁽²⁾ with their ground state (11 atoms, 4×4×4 k-mesh, further k-points of its own for the field's response): 95 s on 16 vCPUs (Intel Xeon)."]}}